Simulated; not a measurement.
{"material": "amorphous SiO₂/largely crystalline HfO₂ with an oxide layer of Dy, at 10.9×10¹⁴ cations/cm²", "family": "thinner and thicker dipole layers between amorphous silica and largely crystalline hafnia", "design": {"dopant": "Dy", "codopant": null, "share": 50, "cations": 12}, "added_cations_1e14_per_cm2": {"Dy": 10.88}, "method": "Learned potentials made this structure. NEP89 quenched the two films, and PET-MAD relaxed them, and then, with every mass set to 25 u, melted the middle of the stack at 5000 K, held it at 3200 K for 4.5 ps, cooled it to 1400 K in 9 ps and then to 100 K, and relaxed it. r²SCAN in our DFT code at 500 eV (PAW, Γ point, dipole correction) then relaxed it for up to 12 steps, towards 0.12 eV/Å. Atoms tagged 0 stayed where the potentials put them, and those tagged 2 moved as one body. The undoped stacks' and crystalline oxides' values were calculated beforehand in our DFT code, with the same PAW files. A threshold shift is the vacuum step of a blank, which is the same stack with a layer of HfO₂, less this stack's. The learned potential is poor for open 4f shells, so it melted Y in place of Dy, and only the DFT relaxation tells the two apart. There Dy is trivalent, with its 4f electrons held in the core, so their levels are left out of the gap. The blank's layer has as many cations as this one. What HSE06 adds to the blank is taken from a blank with eight. No cell was tested for whether bonds still join the silica to the hafnia.", "check_against_measurements": "At this dose the method failed its check. With La, Al and Y, mean shifts from the blank were 0.37 V off, where predicting no shift gives 0.29, though the three came out in the measured order. From the stack with no layer, which wasn't the check's zero, they were 0.20 V off. The measured values were interpolated or scaled from other doses, and the other elements and quantities are unchecked at this one. Measured with Dy alone, in other stacks: about −0.25 V from a 1 nm cap, of which an unknown share reached the interface (Van Elshocht et al., Journal of Vacuum Science and Technology B 27, 209, 2009).", "limits": "There is no silicon channel, gate metal or fixed charge, and the layer was put at the interface by hand. The potentials have no explicit long-range electrostatics. PET-MAD's energies favour large dipoles more than r²SCAN's do, so it probably exaggerates differences between layers. The slab's free faces can set its gap. The melt's height is fixed by an assumed volume for each oxide, which the added thickness mostly repeats.", "note": "This is one small glass. Its step scatters from glass to glass by 0.6 to 1.2 V, depending on the layer, so only the mean of many is a prediction. A state's shares are as our DFT code divides it among the atoms, and another division would give other shares.", "caution": "Some of these results are doubtful; see the notes after them.", "zero_of_the_shifts": "The blank only adds HfO₂ to HfO₂, which should shift nothing, yet its vacuum step lies 0.41 ± 0.05 V from that of the stack with no layer, for an unknown cause. So the zero of these shifts is unsure by about that much, and those from the blank were mostly more negative than the measured ones.", "threshold_shift_of_all_cells_V": {"mean": -0.648, "standard_error": 0.07, "cells": 127, "mean_from_the_stack_with_no_layer": -0.243}, "r2SCAN": {"vacuum_step_hafnia_less_silica_eV": -1.061, "slab_gap_eV": 4.044, "highest_filled_state_shares": {"O": 0.96, "Si": 0.0, "Hf": 0.04, "Dy": 0.0}, "lowest_empty_state_shares": {"O": 0.46, "Si": 0.0, "Hf": 0.53, "Dy": 0.0}, "threshold_shift_V": 0.032, "largest_force_left_eV_per_angstrom": 0.111, "dopants": {"Dy": {"effective_coordination_number": 5.16, "oxygen_bond_angstrom": 2.276, "share_of_its_oxygens_on_Si": 0.41, "share_of_its_oxygens_on_Hf": 0.54}}, "Si_O_Si_bridges": 39, "oxygens_on_one_Si": 18, "O_O_bonds": 0}, "structure_from_the_learned_potentials": {"cell_angstrom": [10.5, 10.5, 31.0], "elements": "O Si O Si O O Si Si O Si O Si O O O O Si O O O O Si Si O O O Si O O O O O Si O O O O Si O O O O Si O O Si Si Si O O O Si O O Si O O O O O O Si Si O O O O O Si Si Si Si O Hf O O Hf O O O Hf Hf O O O Hf O Hf O Hf O O Hf O O O O Hf O O O O O Hf Hf O O Hf Hf O O Hf Hf O Hf O O Hf O O O O O O O O Hf O Hf O Hf O O O O O O Hf O O O Hf Hf Hf Dy Dy O O O O O Dy O O O Dy Dy O Dy Dy O O O Dy Dy O Dy O O O O Dy O Dy", "tags": "001110000111110001010111100110010101011101101011111100110110000000000011112222222112121111212222121111112121222222222121111222211122121211112111111111111111111111111111111111", "positions_angstrom": [[10.264, 2.8, 5.592], [2.263, 7.018, 7.136], [8.0, 6.125, 13.217], [8.025, 2.5, 11.058], [5.116, 5.825, 12.441], [3.798, 2.827, 8.381], [10.419, 5.594, 7.632], [8.931, 3.667, 6.1], [3.517, 6.931, 6.133], [5.217, 7.749, 16.518], [4.495, 1.132, 10.309], [3.725, 2.547, 9.954], [7.921, 4.111, 11.378], [6.39, 10.014, 11.063], [2.628, 7.058, 8.716], [5.298, 7.05, 7.957], [6.586, 6.3, 8.549], [3.647, 1.286, 16.208], [7.691, 7.498, 8.614], [8.93, 6.449, 10.778], [1.378, 5.684, 6.953], [0.214, 8.992, 16.052], [6.043, 9.684, 14.551], [9.327, 2.371, 10.09], [0.867, 0.196, 11.17], [4.754, 1.205, 6.44], [3.985, 2.627, 6.777], [6.866, 1.864, 10.05], [1.323, 7.937, 15.494], [5.816, 10.239, 8.41], [1.142, 0.468, 6.222], [4.913, 9.652, 13.398], [9.658, 3.0, 8.662], [1.595, 8.215, 10.706], [2.437, 2.69, 6.228], [2.056, 4.176, 14.027], [10.167, 6.987, 8.408], [8.763, 5.369, 12.028], [4.575, 3.648, 10.848], [7.992, 1.758, 12.473], [7.506, 3.908, 5.314], [3.206, 5.831, 10.736], [5.979, 0.481, 9.867], [3.308, 9.922, 7.532], [0.576, 2.362, 12.59], [5.055, 7.336, 6.37], [0.687, 9.453, 10.141], [9.102, 7.466, 9.524], [5.996, 5.814, 10.018], [0.861, 4.9, 16.641], [9.624, 8.902, 10.082], [4.73, 5.289, 10.963], [1.452, 8.335, 6.628], [1.031, 9.946, 8.628], [2.941, 7.395, 10.251], [2.211, 2.404, 10.466], [5.306, 8.948, 6.146], [4.245, 8.178, 10.715], [6.548, 7.52, 17.406], [5.923, 6.235, 5.504], [10.247, 4.506, 8.814], [1.723, 9.815, 7.207], [6.281, 4.722, 6.075], [6.855, 5.044, 7.565], [4.933, 3.802, 6.147], [8.547, 2.899, 7.483], [9.44, 5.187, 6.41], [0.447, 2.175, 8.077], [0.943, 2.064, 6.507], [4.836, 10.209, 7.104], [1.681, 1.497, 11.741], [0.559, 3.74, 13.501], [7.409, 5.205, 21.98], [1.973, 6.509, 16.768], [0.528, 6.341, 25.622], [0.523, 8.783, 25.684], [9.277, 2.395, 25.261], [2.274, 6.39, 23.664], [4.023, 6.34, 25.621], [2.275, 1.143, 23.68], [2.274, 7.636, 25.253], [2.251, 6.168, 21.459], [6.74, 7.963, 21.049], [9.274, 9.115, 23.871], [3.526, 5.069, 16.561], [5.776, 2.395, 25.262], [8.992, 2.792, 21.5], [4.752, 2.746, 21.854], [6.612, 0.702, 14.575], [0.988, 8.698, 19.454], [5.771, 6.394, 23.663], [2.635, 4.97, 19.82], [0.527, 4.978, 24.146], [2.274, 3.861, 23.864], [7.525, 8.783, 25.686], [0.525, 3.54, 25.68], [8.826, 6.542, 19.957], [9.274, 7.639, 25.254], [5.575, 5.911, 19.427], [3.882, 7.328, 21.36], [1.326, 7.061, 18.468], [3.775, 7.854, 17.244], [0.561, 2.227, 17.651], [5.636, 6.376, 21.475], [4.025, 10.23, 24.162], [0.445, 10.274, 22.099], [9.277, 6.391, 23.667], [9.205, 4.631, 20.96], [7.526, 10.231, 24.164], [5.776, 3.866, 23.867], [7.526, 1.098, 25.639], [2.275, 2.393, 25.262], [0.525, 10.23, 24.163], [9.278, 3.861, 23.862], [7.528, 4.977, 24.143], [0.528, 1.096, 25.638], [4.023, 8.781, 25.682], [9.321, 0.926, 21.266], [4.026, 1.095, 25.637], [9.687, 9.464, 19.823], [4.167, 4.795, 22.101], [5.107, 3.084, 14.277], [0.657, 1.438, 20.261], [5.776, 9.119, 23.874], [7.528, 3.54, 25.677], [5.775, 1.147, 23.68], [5.774, 7.637, 25.253], [5.495, 0.614, 18.688], [4.241, 4.535, 18.528], [10.408, 4.237, 19.336], [4.024, 4.977, 24.145], [2.274, 9.116, 23.871], [5.094, 3.466, 20.076], [9.276, 1.142, 23.681], [2.885, 2.414, 21.128], [7.523, 6.343, 25.617], [4.103, 0.085, 22.016], [2.204, 0.558, 21.448], [0.518, 5.008, 21.972], [2.997, 2.95, 18.207], [4.024, 3.538, 25.678], [7.437, 6.084, 18.617], [1.505, 3.124, 19.513], [6.664, 2.373, 19.247], [5.702, 2.048, 16.082], [7.913, 6.954, 15.243], [2.956, 1.245, 12.675], [8.254, 1.921, 16.579], [7.179, 8.674, 14.067], [2.57, 9.954, 19.728], [10.246, 3.174, 14.832], [8.991, 8.103, 21.555], [9.333, 8.22, 16.335], [7.866, 10.112, 21.979], [6.288, 1.687, 21.137], [3.683, 10.277, 17.687], [9.51, 3.861, 17.259], [5.39, 9.362, 16.033], [5.9, 10.017, 20.866], [5.892, 8.124, 12.034], [8.318, 1.184, 19.436], [5.385, 6.772, 15.231], [0.893, 7.626, 21.157], [4.249, 5.01, 14.285], [5.051, 1.308, 12.722], [10.21, 4.839, 12.64], [2.06, 2.976, 16.156], [7.848, 4.116, 19.222], [8.157, 5.479, 16.85], [5.775, 3.489, 17.651], [10.269, 10.422, 15.366], [9.647, 0.57, 17.835], [0.885, 9.6, 17.489], [8.93, 1.374, 14.434]]}, "structure_after_r2SCAN": {"cell_angstrom": [10.5, 10.5, 31.0], "elements": "O Si O Si O O Si Si O Si O Si O O O O Si O O O O Si Si O O O Si O O O O O Si O O O O Si O O O O Si O O Si Si Si O O O Si O O Si O O O O O O Si Si O O O O O Si Si Si Si O Hf O O Hf O O O Hf Hf O O O Hf O Hf O Hf O O Hf O O O O Hf O O O O O Hf Hf O O Hf Hf O O Hf Hf O Hf O O Hf O O O O O O O O Hf O Hf O Hf O O O O O O Hf O O O Hf Hf Hf Dy Dy O O O O O Dy O O O Dy Dy O Dy Dy O O O Dy Dy O Dy O O O O Dy O Dy", "tags": "001110000111110001010111100110010101011101101011111100110110000000000011112222222112121111212222121111112121222222222121111222211122121211112111111111111111111111111111111111", "positions_angstrom": [[10.264, 2.8, 5.592], [2.263, 7.018, 7.136], [7.981, 5.966, 13.22], [7.909, 2.547, 10.928], [5.072, 5.751, 12.459], [3.798, 2.827, 8.381], [10.419, 5.594, 7.632], [8.931, 3.667, 6.1], [3.517, 6.931, 6.133], [4.945, 7.682, 16.373], [4.475, 1.118, 10.284], [3.691, 2.528, 9.942], [7.85, 4.16, 11.191], [6.425, 10.05, 10.998], [2.628, 7.058, 8.716], [5.298, 7.05, 7.957], [6.586, 6.3, 8.549], [3.166, 0.995, 15.939], [7.691, 7.498, 8.614], [8.862, 6.513, 10.787], [1.378, 5.684, 6.953], [-0.102, 8.911, 15.779], [5.87, 9.511, 14.298], [9.282, 2.35, 10.07], [0.849, 0.148, 11.15], [4.754, 1.205, 6.44], [3.985, 2.627, 6.777], [6.806, 1.924, 9.866], [0.722, 7.614, 15.255], [5.816, 10.239, 8.41], [1.142, 0.468, 6.222], [4.771, 9.523, 13.131], [9.658, 3.0, 8.662], [1.511, 8.153, 10.692], [2.437, 2.69, 6.228], [1.853, 4.078, 13.989], [10.167, 6.987, 8.408], [8.708, 5.342, 11.948], [4.534, 3.632, 10.832], [7.71, 1.832, 12.34], [7.506, 3.908, 5.314], [3.175, 5.832, 10.751], [5.971, 0.513, 9.823], [3.308, 9.922, 7.532], [0.478, 2.291, 12.483], [5.055, 7.336, 6.37], [0.661, 9.428, 10.122], [9.094, 7.481, 9.509], [5.95, 5.861, 10.03], [0.502, 4.624, 16.544], [9.592, 8.924, 10.041], [4.692, 5.267, 10.976], [1.452, 8.335, 6.628], [1.031, 9.946, 8.628], [2.886, 7.382, 10.252], [2.17, 2.371, 10.417], [5.306, 8.948, 6.146], [4.172, 8.218, 10.631], [6.161, 7.516, 17.424], [5.923, 6.235, 5.504], [10.247, 4.506, 8.814], [1.723, 9.815, 7.207], [6.281, 4.722, 6.075], [6.855, 5.044, 7.565], [4.933, 3.802, 6.147], [8.547, 2.899, 7.483], [9.44, 5.187, 6.41], [0.447, 2.175, 8.077], [0.943, 2.064, 6.507], [4.836, 10.209, 7.104], [1.638, 1.462, 11.693], [0.391, 3.66, 13.375], [6.78, 4.885, 21.696], [1.568, 6.238, 16.493], [-0.112, 6.036, 25.319], [-0.117, 8.477, 25.38], [8.638, 2.09, 24.958], [1.634, 6.085, 23.36], [3.384, 6.034, 25.317], [1.635, 0.837, 23.376], [1.634, 7.331, 24.949], [1.7, 5.849, 21.157], [6.198, 7.615, 20.741], [8.635, 8.81, 23.567], [3.214, 4.938, 16.406], [5.137, 2.089, 24.958], [8.107, 2.484, 21.128], [4.21, 2.433, 21.607], [6.434, 0.531, 14.359], [0.487, 8.416, 19.199], [5.132, 6.089, 23.359], [2.111, 4.649, 19.53], [-0.113, 4.672, 23.842], [1.635, 3.555, 23.561], [6.886, 8.478, 25.382], [-0.114, 3.234, 25.377], [8.362, 6.248, 19.798], [8.635, 7.333, 24.95], [5.048, 5.654, 19.103], [3.304, 7.036, 21.021], [1.024, 6.846, 18.201], [3.415, 7.818, 16.891], [0.091, 1.934, 17.45], [5.05, 6.054, 21.163], [3.385, 9.924, 23.858], [-0.196, 9.924, 21.798], [8.638, 6.085, 23.363], [8.623, 4.328, 20.719], [6.887, 9.925, 23.86], [5.137, 3.56, 23.563], [6.887, 0.792, 25.335], [1.636, 2.087, 24.958], [-0.115, 9.924, 23.859], [8.639, 3.555, 23.559], [6.889, 4.672, 23.84], [-0.111, 0.79, 25.335], [3.384, 8.476, 25.378], [8.7, 0.66, 20.98], [3.387, 0.79, 25.334], [9.174, 9.179, 19.474], [3.509, 4.522, 21.821], [4.932, 2.863, 14.27], [0.055, 1.282, 20.166], [5.137, 8.814, 23.571], [6.889, 3.234, 25.373], [5.136, 0.841, 23.376], [5.135, 7.332, 24.949], [4.958, 0.373, 18.367], [3.779, 4.211, 18.294], [9.868, 3.926, 19.124], [3.385, 4.671, 23.842], [1.634, 8.81, 23.567], [4.691, 3.298, 19.938], [8.636, 0.836, 23.377], [2.401, 2.088, 20.829], [6.884, 6.037, 25.313], [3.476, -0.288, 21.751], [1.595, 0.285, 21.226], [-0.06, 4.671, 21.689], [2.541, 2.626, 17.964], [3.385, 3.233, 25.374], [6.967, 5.922, 18.444], [0.99, 2.837, 19.238], [6.202, 2.144, 19.104], [5.283, 1.539, 16.022], [7.685, 6.9, 15.136], [2.901, 1.239, 12.627], [7.941, 1.69, 16.313], [7.01, 8.515, 13.8], [1.99, 9.719, 19.518], [9.974, 3.075, 14.631], [8.469, 7.878, 21.283], [8.89, 8.49, 16.239], [7.245, 9.814, 21.651], [5.619, 1.272, 20.847], [3.033, 10.046, 17.47], [9.052, 3.624, 17.06], [5.234, 9.24, 15.779], [5.253, 9.655, 20.52], [5.904, 8.074, 11.791], [7.781, 0.858, 19.121], [5.261, 6.605, 15.195], [0.352, 7.334, 20.866], [4.117, 4.803, 14.255], [5.013, 1.252, 12.635], [10.166, 4.778, 12.447], [1.63, 2.641, 15.94], [7.339, 3.907, 18.927], [7.862, 5.435, 16.728], [5.304, 3.117, 17.454], [10.153, 10.303, 14.964], [9.114, 0.21, 17.55], [0.629, 9.448, 17.206], [8.694, 1.262, 14.232]]}, "notes_on_the_results": {"known_limit": "Where our DFT code holds a lanthanide's 4f shell in the core, it uses pslibrary's PAW files with an added f projector. That projector was set by agreement with VASP, so a repeat in VASP isn't wholly independent. "}, "run_times": ["melt and quench of 2 cells with the learned potential PET-MAD, 64 runs (174 atoms): 2,479 to 5,408 s each on 4 vCPUs (AMD EPYC, Intel Xeon).", "r²SCAN relaxation in our DFT code, 127 runs (174 atoms): 151 to 1,354 s each on 16 vCPUs (AMD EPYC, Intel Xeon).", "HSE06 single point in our DFT code, 4 runs (174 atoms): 646 to 1,273 s each on 16 vCPUs (AMD EPYC, Intel Xeon)."]}